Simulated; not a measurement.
{"formula": "Ta4Ga2C", "space_group": "Pbam", "property": "orbital make-up of the electronic states", "method": {"name": "r²SCAN, with Löwdin's projections of the states", "program": "our DFT code", "known_error": "In our tests on 61 crystals, our DFT code and VASP agreed within 0.05 eV on a centre and 1 point on a share nine times in ten, but another choice of orbitals often changes a share by 10 to 60% of itself, and typically moves a centre by 0.1 eV, or by 0.3 for an early metal's d and 0.7 for a metal's p."}, "notes": ["Our DFT code projects the states on free atoms' orbitals, made orthogonal by Löwdin's method, and our own script averages over energy, so counts and shares are approximate.", "A shell's centre is the mean energy of the middle 80% of its filled states, over all its element's atoms, and its marks are the means around their 10% and 90% points. Its count includes its share of the bonds, so a formally empty shell has one too.", "Energies are from the Fermi level, and states are counted down to −17 eV. A shell may have gaps between its marks, so its centre is a mean and needn't be a level. Weight in a distant band can pull a mark far out, and the centre too.", "Densities of states are of both spins, and are converged to about 5%, except beside narrow peaks and in dips. Those at the Fermi level are averaged over about 0.1 eV, so beside a steep edge they take in its tail.", "The rest of the states lies in shells that aren't named, such as most elements' outer s, or in no orbital, as between the atoms. Most metals' empty p shells aren't projected on, so their neighbours' counts and shares take in part of that weight.", "These states are calculated without spin–orbit coupling, which would split Ta 5d."], "values": {"filled_shells": {"Ta 5d": {"electrons_per_atom": 3.9, "centre_eV": -2.43, "lower_mark_eV": -6.5, "upper_mark_eV": -0.5}, "Ga 4s": {"electrons_per_atom": 1.1, "centre_eV": -6.75, "lower_mark_eV": -8.9, "upper_mark_eV": -2.7}, "Ga 4p": {"electrons_per_atom": 2.3, "centre_eV": -2.95, "lower_mark_eV": -6.9, "upper_mark_eV": -0.9}, "C 2p": {"electrons_per_atom": 3.3, "centre_eV": -4.71, "lower_mark_eV": -6.2, "upper_mark_eV": -2.3}}, "states_at_the_fermi_level_per_eV_per_atom": 0.37, "mean_states_per_eV_per_atom_in_ranges_from_the_fermi_level": {"−1.5 to 0 eV": 0.69, "−0.3 to 0 eV": 0.42, "0 to 0.3 eV": 0.36, "0 to 1.5 eV": 0.4}, "shares_at_the_fermi_level_percent": {"Ta 5d": 83, "Ga 4p": 10, "C 2p": 2, "Ga 4s": 1, "the rest": 5}, "states_at_the_fermi_level_per_eV_per_atom_of_its_element": {"Ta 5d": 0.54, "Ga 4s": 0.014, "Ga 4p": 0.12, "C 2p": 0.045}}, "structure": {"cell": {"a": 7.219, "b": 9.908, "c": 3.076}, "sites": [["Ta", "4g", 0.18, 0.0786, 0], ["Ta", "4h", 0.139, 0.8031, 0.5], ["Ga", "4g", 0.0616, 0.3715, 0], ["C", "2b", 0, 0, 0.5]], "relaxed_in": "r²SCAN", "starting_structure": "a calculated one from the Alexandria database"}, "ground_state": {"method": "r²SCAN", "program": "our DFT code", "energy_above_hull_meV_per_atom": 120, "magnetic_order": "none"}, "notes_on_the_results": {"notes": ["Within 1.5 eV of the Fermi level the density of states, per eV and atom and averaged over about 0.1 eV, is highest (0.95) at −0.50 eV. It stays above half of that from −2.88 to −0.23 eV, which reaches beyond those 1.5 eV. Within 1.5 eV of the Fermi level it is lowest (0.34) at +0.30 eV."]}, "run_times": {"this_property": ["Our DFT code, r²SCAN single point with density of states (14 atoms, 240 k-points, 1,323-point k-mesh for the density of states): 29 s on 16 vCPUs (AMD EPYC)."]}}